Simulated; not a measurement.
{"film": "W", "face": "W(110)", "precursor": "W((CH3)3CN)2(N(CH3)2)2", "co_reactants": ["(CH3)2NNH2"], "about": "A calculated cycle of thermal atomic layer deposition (ALD), in growth on one face of the film itself, so it says nothing of nucleation on another material. Its values are calculated, and use a measurement only where they say so. The precursor and the process may never have been tried, and volatility wasn't calculated. * marks an adsorbed species, (g) a gas and (s) a solid. Formulas show which atoms are joined, and no multiple bonds.", "caveat": "In rev-vdW-DF2's tests of this slab with Cl, CO and an adatom, a finer k-mesh than the energies' moved an energy of adsorption by up to 0.04 eV (2.1%), a wider cell (where the site was the same) by 0.010 eV (0.5%), and more held layers by 0.02 eV (0.8%), where the percentages are of those energies' mean size.", "series": ["Thermal ALD on W(110) with (CH3)2NNH2, in which the metal's precursor changes", "Thermal ALD on W(110) from W((CH3)3CN)2(N(CH3)2)2, in which the co-reactant changes", "Thermal ALD from W((CH3)3CN)2(N(CH3)2)2 and (CH3)2NNH2, in which the film or its face changes"], "conditions": "W((CH3)3CN)2(N(CH3)2)2 at 10 Pa for 2 s, then (CH3)2NNH2 at 100 Pa for 10 s, each followed by 5 s in vacuum.", "method": {"slab": "The slab was cut from the crystal at rev-vdW-DF2's lattice (a = 3.172 Å), and is 6.7 Å thick, with its lowest 50% of atoms held.", "dft": "Plane-wave PAW DFT in our DFT code. Each adsorbed fragment and each step was calculated alone on a slab about 11 to 14 Å wide. Learned potentials proposed poses and paths, and rev-vdW-DF2 gave the structures and the adsorbates' harmonic vibrations. r²SCAN+rVV10, optB88-vdW and RPBE are single points on those. optB88-vdW is close kin to rev-vdW-DF2, so their agreement shows little. RPBE has no dispersion, and can leave a molecule unbound on those structures, which acts as a false barrier to its landing, so its kinetics means little for bulky precursors.", "network": "The steps were listed by rule: the loss of each ligand, the scissions of small fragments, chosen transfers of H and of ligands, and the ways to volatile products. A step outside that list may be faster. A metal complex or silane that any of our cycles doses is taken only in the pose in which it lands, even where a step makes it on the face. Some have a form that is lower by 0.2 to about 2 eV, so such a step can be far too slow. A larger ligand breaks down only by the one or two routes that a rough search with the learned potential PET-MAD found easiest, and takes H in one order. That choice matters: for one Ru precursor, adding other cycles' carbon fragments cut the growth 7 to 600 times, and the precursor's own deposition thousands of times.", "rates": "Harmonic transition-state theory, on the adsorbates' own modes less a saddle's lowest, with those under 50 cm⁻¹ raised to that, and ideal gases with their full entropy. There's no tunnelling, and equivalent paths count once. Diffusion and a molecule's landing in its adsorbed state are assumed to have no barrier. An atom joins or leaves a solid, with no barrier, as a bare adatom. On a flat face a lone one usually lies well above the solid, so the last ligand may leave more easily at a real step or island. A metal atom can also do so with one of the face's O, as at a kink, and in a further run with one halogen. Either can give etching, which may or may not be real. Where DFT's layers of a compound film's own elements, or of Al or Zn, gather into islands, atoms also pass straight between those and the solids, which can speed etching as well as growth, though a step's values are a lone adatom's. Other atoms first have to leave theirs.", "simulation": "Our own mean-field rate equations, with 15 sites a nm² and nothing fitted to measurements, ran from the clean face for up to 100 cycles. Residues can go on building up for thousands, so even a growth that isn't marked as still changing may later fall, or stop. By-products never return, one with a metal, Si or B but no C or H leaves no faster than its vapour pressure in that functional allows (where it isn't also a reactant, and the calculated solids and 100 Pa of O2 can make it up; RPBE's is often many powers of ten above the others', and can give false etching), and the face keeps its structure. In a cycle, residues stay on top and block the face, and a solid that their chemical potentials favour is only noted. The precursor was also run by itself, on the steps that all its cycles on this face share, and once more with its metal's carbides, nitrides, oxides and phosphides free to grow and one atomic layer of the film within reach. Any carbon of its own can also become graphite, with no barrier, in a third such run, and in no other. In those three its own O, and its N except on a nitride, are crowded as its other fragments are. No other solid has a surface of its own, so the model can miss the growth of an oxide that ends a real window. The cycles ended sooner only where they repeated exactly, or were very slow to integrate. Any others are marked as still changing if their deposit varied by over 5% plus 0.005 atoms a nm² in the last 30, unless they swing. A swing's mean can depend on the time steps. Bare foreign adatoms that are under 1e-20 a site name no solid, unless the face also holds islands of them, or bare carbon chains.", "crowding": "A fragment's binding weakens as in DFT's layers of it, or of one with the same two or more atoms other than H, and steeply beyond the densest, which a small cell can make too sharp for a large ligand. Any other, and NH3, is raised by the layer's spreading pressure times its van der Waals footprint, and if it's volatile by at most its binding. Any attraction in DFT's layers is left out, unless single atoms gather into islands. A gas with a calculated vapour pressure counts as volatile above 1e-4 Pa, a sharp switch that can itself start or stop the growth. Only this cycle's own layers lend their curves, so another cycle on this face may crowd the same fragment differently. A molecule that may lie on top of the layer takes almost no room, so one that evaporates slowly can pile up past a layer. A metal complex's saddle is raised as its reactants are, and any other by the mean of its two sides. There are no hydrogen bonds between unlike species, so NH3 and H2O are hindered too much. In 5678 of our rev-vdW-DF2 calculations of a fragment or a saddle in a layer of another, made after this rule was chosen, the mean rise was 0.52 eV, and 0.80 eV by this rule, whose mean error was 0.50 eV (77% of the rises' mean size). 40% of those layers were of O, CO, Cl or F, and 75% on pure metals. A full layer can jam, since a step's products need their whole size in it, which can give a false lack of growth. Growth can be very sensitive to those sizes: making one residue 7% smaller cut one cycle's a hundredfold, and giving fragments that differ only in H their own sizes, in place of one, moved some onsets by over 200 K, in several functionals alike. The model also assumes that H crowds only H, that bare metal atoms crowd only each other, that a co-reactant's own O, N, halogen, Si, B, Al or Zn species crowd only each other (but for O beside a halide or oxide precursor), and that all the rest crowd each other. In DFT's layers those groups do crowd each other. The assumption stands in for a real layer's defects and for reactions on top of it, so the groups' amounts can add up to more than a real face holds. One further run has a single group. Where a layer was calculated in two cells, and its lone fragment binds more strongly in the wider one than in the narrower, that gain is left out, as is any smaller repulsion."}, "checks_against_measurements": ["This model missed our pass mark against published processes (70% of each outcome right, and temperatures within 50 K, better than guessing their median and 75% in order). So did an earlier version, whose cases guided its changes. It ran at its own doses, on flat faces, and is fitted to no case, but wasn't built blind to any. Growth counted, self-limited or not, at any temperature that the paper tried, unless one foreign solid stayed favoured. The figures are rev-vdW-DF2's. Its new cases are too few for a pass. Of 6 processes that grew the metal, it grew it in 3, but all of those are just old cases with one more dose. In 6 that grew an oxide or a nitride, it grew no metal, but nothing else either. For 7 precursors, its temperatures of decomposition were a mean 219 K from the published ones (42% of the absolute temperature; +162 K with its sign), or 120 K (23%; +40 K) if their carbon can become graphite, against 85 K for guessing their median. Many of the published ones are only upper bounds, and one is disputed. On the old cases, which are no test of the changes, it grew the metal in 19 of the 24 that did (RPBE in 4, and rev-vdW-DF2 in 2 if every adsorbate crowds every other), and wrongly in 3 of the 11 that didn't. It was off by 78 K (16%; +58 K) in 18 lowest reported temperatures of growth, against 47 K for guessing, and by 267 K (50%; +255 K) in 8 of decomposition, or 126 K (24%; +37 K) with graphite, against 86 K. Temperatures outside 50 to 650 °C count as those ends, and without graphite 9 of the 15 precursors didn't decompose below 650 °C. Most of the processes that grew the metal burn the ligands of Ru, Rh or Ir, and none confirms the model's growth from a chloride, or of a silicide or an aluminide.", "The model also missed our pass mark on published processes for Co, Cu, Ni, Pt, W and four nitrides, with no silicide or aluminide among them. They were listed beforehand, but the model was then changed after runs on closely related cycles, and a few weren't calculated. In rev-vdW-DF2 it grew the metal in 13 of 15 that did (7 if every adsorbate crowds every other, and 4 in RPBE), though two of those were only a Cu precursor's own decomposition. The count stayed at 13 until more of nitrogen's steps were added, which made it 14, but that came after these results had been seen, so the gain is no test. It grew the metal in just 2 of 12 more that had been set aside as poorer tests. It grew a conducting nitride in 2 of 10 that did, and only from 450 °C. Of 28 that gave an oxide, another nitride or nothing, it wrongly grew the conductor in 11 (4 with that crowding), and nothing in 14. With O₂ or O₃ as the only co-reactant, all 12 processes of Co, Cu, Ni and W really gave oxides, but it gave the metal in 7. It was off by a mean 122 K (23% of the absolute temperature; +89 K with its sign) in 11 lowest reported temperatures of growth, most of all on the nitrides, against 79 K for guessing their median. In 11 temperatures of decomposition, many only bounds and none on Cu or Ni, it was off by 264 K (51%; +264 K), or 135 K (26%; +84 K) with graphite, against 66 K. Those figures count as 650 °C the 2 that didn't grow below that, and the 7 that didn't decompose (1 with graphite).", "Against the tabulated enthalpies of 26 whole reactions of 12 precursors (halides, carbonyls and RuO₄), for each molecule of precursor, the mean absolute error was 1.57 eV (47% of the mean size) in rev-vdW-DF2, 1.59 (47%) in r²SCAN+rVV10, 1.94 (57%) in optB88-vdW and 1.76 (52%) in RPBE. Every one was too far uphill in every method, so the methods' spread doesn't show this error. VASP repeated three of them in all but RPBE, and was a further 0.05 to 0.36 eV uphill (2% to 13% of the error). In rev-vdW-DF2, 93 differences between them of over 0.3 eV (5.1 on average) were 15% off, and 95% had the right sign. So rev-vdW-DF2 missed our pass mark (0.5 eV and 15%). For 3 that burn two precursors' ligands, the mean absolute error was 5.53 eV (8.9% of the mean size) in rev-vdW-DF2, 4.46 (7.1%) in r²SCAN+rVV10, 5.67 (9.1%) in optB88-vdW and 4.88 (7.8%) in RPBE. So rev-vdW-DF2 missed our pass mark (the same).", "Against 15 barriers of small molecules on Ru, Rh, Ir and NiAl, derived from measurements (three are those of functionals that match molecular beams, one of them RPBE), the mean absolute error was 0.41 eV (46% of the mean size) in rev-vdW-DF2, 0.50 (55%) in r²SCAN+rVV10, 0.35 (39%) in optB88-vdW and 0.16 (18%) in RPBE. On average rev-vdW-DF2 put the 7 from the gas 0.56 eV (77%) too low, the 5 splittings on the surface 0.29 eV (31%) too low and the 3 recombinations 0.28 eV (22%) too high. In rev-vdW-DF2, 29 differences between them of over 0.2 eV (0.87 on average) were 58% off, and 86% had the right sign. So rev-vdW-DF2 missed our pass mark (0.2 eV and 25%, with differences under 50% off and 85% right in sign). RPBE met it. Trends between faces are barely tested. No measured case had a halogen, a precursor or a large ligand, or was on Mo or a silicide.", "Against 9 binding energies of H, O and small molecules on Ru, Rh and Ir, derived from measurements, the mean absolute error was 0.33 eV (29% of the mean size) in rev-vdW-DF2, 0.49 (43%) in r²SCAN+rVV10, 0.33 (29%) in optB88-vdW and 0.29 (25%) in RPBE. In rev-vdW-DF2, all of them were too strong. RPBE's error is mostly that of NH₃ and two alkanes, which it binds too weakly or not at all. In rev-vdW-DF2, 7 differences between them of over 0.2 eV (0.61 on average) were 25% off, and 100% had the right sign. So rev-vdW-DF2 missed our pass mark (0.2 eV and 25%, with differences under 50% off and 85% right in sign). Trends between faces are barely tested. No measured case had a halogen, a precursor or a large ligand, or was on Mo or a compound."], "this_network": {"fragments": 83, "steps": {"with a saddle": 127, "with no saddle on their lowest proposed path": 3, "with an estimated top": 2}, "layers": 13}, "how_steps_are_given": "Each functional's list is the reaction energy and the barrier (electronic, in eV), and log10 of the rate constant per second at 200, 300 and 400 °C. All are for the bare face, and count from reactants that lie apart, so crowding changes them. A rate is the constant times each reactant's coverage, and a landing's is for one site at its dose's pressure. The bonds and the prefactor are rev-vdW-DF2's, and the prefactor goes with the electronic barrier at 300 °C. The lists of fastest steps rank only scissions, chosen transfers and desorption, and not additions or most other reverse steps, which may be faster.", "cycle": {"simulation": "rev-vdW-DF2's at 400 °C", "outcome": "no growth of W, with solid C favoured", "route": "A closed route for one unit of film, which doesn't run at any useful rate. It's pieced together from the commonest steps in any of that simulation's cycles, with a preference for taking up a co-reactant and for ordinary by-products.", "net": {"reaction": "W((CH3)3CN)2(N(CH3)2)2(g) + 2 (CH3)2NNH2(g) → W(s) + 4 HN(CH3)2(g) + 3 CH3NCH2(g) + CH3CN(g)", "electronic energy, and free energy at 200, 300 and 400 °C with each gas at 1 bar, in eV": {"rev-vdW-DF2": [3.4, -0.95, -1.77, -2.59], "r²SCAN+rVV10": [3.65, -0.7, -1.53, -2.34], "optB88-vdW": [3.53, -0.83, -1.65, -2.47], "RPBE": [1.78, -2.57, -3.4, -4.21]}, "agreement": "The functionals agree on the sign at 300 °C, where they differ by up to 1.87 eV, or 90% of its mean size.", "by_other_methods": {"about": "Enthalpy at 298 K, partly from measurement. The gases and the solid's free atoms are in each method, in Gaussians, with rev-vdW-DF2's vibrations. The atoms condense by their elements' measured enthalpies of sublimation (CRC Handbook, 2000), and a compound forms from its elements in rev-vdW-DF2. It has no spin–orbit coupling, whose lowering of a heavy atom would put deposition further downhill. No rate or simulation uses it. Against the tabulated enthalpies of 12 reductions of gaseous halides and oxides by H₂, the mean absolute error was 0.46 eV (20% of the mean size) in ωB97M-V, 0.55 (23%) in ωB97M(2) and 0.35 (15%) in CCSD(T). So ωB97M-V missed our pass mark (0.5 eV and 15%). On the 26 reactions by which the slabs' methods were checked, the mean absolute error was 0.72 eV (21% of the mean size) in ωB97M-V, 0.85 (25%) in ωB97M(2) and 0.32 (9.4%) in CCSD(T). On the 3 that burn ligands, the mean absolute error was 1.68 eV (2.7% of the mean size) in ωB97M-V, 1.68 (2.7%) in ωB97M(2) and 0.32 (2.1%) in CCSD(T) (on the 1 that gave a value). No scored case had Rh or Ir.", "enthalpy_at_25_°C_eV": {"ωB97M-V": 2.24, "ωB97M(2)": 3.27}}}, "doses": [{"dose": "W((CH3)3CN)2(N(CH3)2)2", "sum": "W((CH3)3CN)2(N(CH3)2)2(g) + 2 H* + 2 N* → W(s) + 2 HN(CH3)2(g) + 3 CH3NCH2(g) + CH3CN(g)", "steps": [{"step": "W((CH3)3CN)2(N(CH3)2)2(g) → W((CH3)3CN)2(N(CH3)2)2*", "rev-vdW-DF2": [-4.58, 0.0, 3.6, 3.6, 3.5], "r²SCAN+rVV10": [-5.2, 0.0, 3.6, 3.6, 3.5], "optB88-vdW": [-4.61, 0.0, 3.6, 3.6, 3.5], "RPBE": [-0.61, 0.0, -0.2, -1.4, -2.1]}, {"step": "W((CH3)3CN)2(N(CH3)2)2* → W((CH3)3CN)2(N(CH3)2)* + N(CH3)2*", "rev-vdW-DF2": [-0.97, 0.19, 12.0, 12.3, 12.5], "r²SCAN+rVV10": [-1.11, 0.18, 12.1, 12.4, 12.6], "optB88-vdW": [-0.86, 0.2, 11.9, 12.2, 12.5], "RPBE": [-1.41, 0.0, 13.0, 13.1, 13.1], "bonds_at_the_saddle": "W–N 3.57 Å", "log10_prefactor": 14.0}, {"step": "W((CH3)3CN)2(N(CH3)2)* → W((CH3)3CN)(N(CH3)2)* + (CH3)3CN*", "rev-vdW-DF2": [-1.21, 2.3, 4.1, 5.3], "r²SCAN+rVV10": [-1.32, 2.3, 4.1, 5.4], "optB88-vdW": [-1.2, 1.1, 1.4, 3.3, 4.7], "RPBE": [-1.25, 1.58, -3.8, -0.9, 1.1], "bonds_at_the_saddle": "W–N 2.63 Å", "log10_prefactor": 13.0}, {"step": "W((CH3)3CN)(N(CH3)2)* → W(N(CH3)2)* + (CH3)3CN*", "rev-vdW-DF2": [0.12, 0.59, 6.5, 7.6, 8.3], "r²SCAN+rVV10": [0.09, 0.55, 7.0, 8.0, 8.7], "optB88-vdW": [0.19, 0.66, 5.8, 7.0, 7.8], "RPBE": [0.27, 0.79, 4.4, 5.8, 6.8], "bonds_at_the_saddle": "W–C 2.60 Å", "log10_prefactor": 12.8}, {"step": "(CH3)3CN* → CH3C(CH2)(CH3)N* + H*", "times": "2", "rev-vdW-DF2": [-0.32, 0.85, 5.2, 6.5, 7.4], "r²SCAN+rVV10": [-0.48, 0.87, 5.0, 6.4, 7.3], "optB88-vdW": [-0.18, 0.95, 4.1, 5.6, 6.7], "RPBE": [-0.12, 0.98, 3.8, 5.3, 6.4], "bonds_at_the_saddle": "C–H 1.56 Å", "log10_prefactor": 14.0}, {"step": "CH3C(CH2)(CH3)N* → CH3C(CH3)N* + CH2*", "times": "2", "rev-vdW-DF2": [-0.38, 0.55, 8.2, 9.2, 9.8], "r²SCAN+rVV10": [-0.45, 0.53, 8.4, 9.3, 9.9], "optB88-vdW": [-0.34, 0.59, 7.8, 8.8, 9.5], "RPBE": [-0.37, 0.59, 7.7, 8.7, 9.5], "bonds_at_the_saddle": "C–C 2.09 Å", "log10_prefactor": 14.0}, {"step": "CH3C(CH3)N* → CH3C(CH2)N* + H*", "times": "2", "rev-vdW-DF2": [-0.7, 0.57, 8.0, 8.9, 9.5], "r²SCAN+rVV10": [-0.9, 0.59, 7.8, 8.7, 9.3], "optB88-vdW": [-0.58, 0.65, 7.2, 8.2, 8.9], "RPBE": [-0.59, 0.64, 7.3, 8.3, 9.0], "bonds_at_the_saddle": "C–H 1.54 Å", "log10_prefactor": 13.9}, {"step": "CH3C(CH2)N* → CH3C(CH)N* + H*", "times": "2", "rev-vdW-DF2": [-0.54, 0.35, 10.4, 10.9, 11.2], "r²SCAN+rVV10": [-0.64, 0.35, 10.4, 10.9, 11.3], "optB88-vdW": [-0.54, 0.39, 10.0, 10.6, 11.0], "RPBE": [-0.55, 0.37, 10.2, 10.7, 11.1], "bonds_at_the_saddle": "C–H 1.53 Å", "log10_prefactor": 14.0}, {"step": "CH3C(CH)N* → CH3CN* + CH*", "times": "2", "rev-vdW-DF2": [-0.93, 0.64, 7.1, 8.2, 8.9], "r²SCAN+rVV10": [-1.23, 0.55, 8.1, 9.0, 9.6], "optB88-vdW": [-0.84, 0.73, 6.1, 7.3, 8.2], "RPBE": [-0.96, 0.71, 6.3, 7.6, 8.4], "bonds_at_the_saddle": "C–C 1.91 Å", "log10_prefactor": 13.8}, {"step": "CH3CN* → CH2CN* + H*", "rev-vdW-DF2": [0.31, 0.92, 4.6, 6.1, 7.1], "r²SCAN+rVV10": [0.25, 0.96, 4.1, 5.7, 6.8], "optB88-vdW": [0.38, 1.0, 3.7, 5.4, 6.5], "RPBE": [0.41, 1.05, 3.2, 4.9, 6.1], "bonds_at_the_saddle": "C–H 1.59 Å", "log10_prefactor": 14.1}, {"step": "CH2CN* → CHCN* + H*", "rev-vdW-DF2": [-0.27, 0.78, 6.0, 7.2, 8.1], "r²SCAN+rVV10": [-0.45, 0.71, 6.8, 7.9, 8.6], "optB88-vdW": [-0.16, 0.89, 4.8, 6.2, 7.2], "RPBE": [-0.13, 0.92, 4.5, 6.0, 7.0], "bonds_at_the_saddle": "C–H 1.43 Å", "log10_prefactor": 14.1}, {"step": "CH3CN* → CH3CN(g)", "rev-vdW-DF2": [3.48, 3.48, -19.2, -12.9, -8.4], "r²SCAN+rVV10": [3.9, 3.9, -23.8, -16.6, -11.6], "optB88-vdW": [3.31, 3.31, -17.5, -11.4, -7.2], "RPBE": [2.53, 2.53, -9.1, -4.6, -1.3], "log10_prefactor": 17.7}, {"step": "CHCN* → CN* + CH*", "rev-vdW-DF2": [-1.27, 0.35, 9.8, 10.4, 10.8], "r²SCAN+rVV10": [-1.48, 0.36, 9.7, 10.3, 10.8], "optB88-vdW": [-1.31, 0.33, 10.0, 10.6, 11.0], "RPBE": [-1.34, 0.35, 9.8, 10.4, 10.8], "bonds_at_the_saddle": "C–C 1.94 Å", "log10_prefactor": 13.5}, {"step": "CH2* → CH* + H*", "times": "2", "rev-vdW-DF2": [-0.88, 0.18, 11.9, 12.1, 12.2], "r²SCAN+rVV10": [-1.08, 0.09, 12.8, 12.9, 12.9], "optB88-vdW": [-0.86, 0.22, 11.4, 11.7, 11.9], "RPBE": [-0.92, 0.15, 12.2, 12.3, 12.5], "bonds_at_the_saddle": "C–H 1.46 Å", "log10_prefactor": 13.7}, {"step": "CH* → C* + H*", "times": "2", "rev-vdW-DF2": [0.11, 1.28, 0.6, 2.8, 4.4], "r²SCAN+rVV10": [0.01, 1.27, 0.7, 2.9, 4.4], "optB88-vdW": [0.17, 1.33, 0.1, 2.3, 4.0], "RPBE": [0.25, 1.32, 0.2, 2.5, 4.1], "bonds_at_the_saddle": "C–H 1.58 Å", "log10_prefactor": 14.1}, {"step": "W(N(CH3)2)* + H* → W* + HN(CH3)2*", "note": "Its top is the highest of several saddles.", "rev-vdW-DF2": [0.62, 1.22, -0.9, 1.7, 3.5], "r²SCAN+rVV10": [0.69, 1.3, -1.7, 1.0, 2.9], "optB88-vdW": [0.58, 1.19, -0.5, 2.0, 3.7], "RPBE": [0.43, 0.99, 1.6, 3.7, 5.2], "bonds_at_the_saddle": "W–N 2.80 Å, N–H 1.04 Å", "log10_prefactor": 12.4}, {"step": "N(CH3)2* + H* → HN(CH3)2*", "rev-vdW-DF2": [0.73, 1.54, -2.3, 0.5, 2.5], "r²SCAN+rVV10": [0.87, 1.72, -4.2, -1.0, 1.2], "optB88-vdW": [0.68, 1.54, -2.4, 0.5, 2.5], "RPBE": [0.49, 1.38, -0.6, 1.9, 3.7], "bonds_at_the_saddle": "N–H 1.45 Å", "log10_prefactor": 14.1}, {"step": "HN(CH3)2* → HN(CH3)2(g)", "times": "2", "rev-vdW-DF2": [1.4, 1.4, 3.0, 5.4, 7.0], "r²SCAN+rVV10": [1.57, 1.57, 1.2, 3.9, 5.8], "optB88-vdW": [1.43, 1.43, 2.7, 5.1, 6.8], "RPBE": [0.56, 0.56, 11.9, 12.7, 13.1], "log10_prefactor": 17.7}, {"step": "C* + N* → CN*", "times": "2", "rev-vdW-DF2": [0.63, 2.13, -9.4, -5.5, -2.7], "r²SCAN+rVV10": [0.75, 2.32, -11.5, -7.2, -4.2], "optB88-vdW": [0.63, 2.11, -9.2, -5.3, -2.6], "RPBE": [0.54, 2.02, -8.2, -4.5, -1.9], "bonds_at_the_saddle": "C–N 1.85 Å", "log10_prefactor": 13.3}, {"step": "CN* + H* → HCN*", "times": "3", "rev-vdW-DF2": [0.06, 1.25, 0.4, 2.7, 4.3], "r²SCAN+rVV10": [0.16, 1.4, -1.2, 1.3, 3.2], "optB88-vdW": [0.03, 1.25, 0.4, 2.7, 4.3], "RPBE": [0.04, 1.28, 0.0, 2.4, 4.1], "bonds_at_the_saddle": "C–H 1.61 Å", "log10_prefactor": 13.6}, {"step": "HCN* + H* → CH2N*", "times": "3", "rev-vdW-DF2": [0.84, 1.22, 0.2, 2.5, 4.1], "r²SCAN+rVV10": [1.12, 1.39, -1.6, 1.0, 2.8], "optB88-vdW": [0.72, 1.21, 0.4, 2.6, 4.2], "RPBE": [0.79, 1.24, 0.0, 2.3, 3.9], "bonds_at_the_saddle": "C–H 1.45 Å", "log10_prefactor": 13.2}, {"step": "CH2N* + H* → CH3N*", "times": "3", "rev-vdW-DF2": [0.19, 0.71, 5.4, 6.8, 7.7], "r²SCAN+rVV10": [0.3, 0.79, 4.6, 6.1, 7.1], "optB88-vdW": [0.13, 0.73, 5.2, 6.6, 7.6], "RPBE": [0.11, 0.73, 5.2, 6.6, 7.6], "bonds_at_the_saddle": "C–H 1.56 Å", "log10_prefactor": 13.0}, {"step": "CH3N* + CH* → CH3NCH*", "times": "3", "rev-vdW-DF2": [1.26, 1.85, -7.1, -3.7, -1.3], "r²SCAN+rVV10": [1.36, 2.04, -9.2, -5.4, -2.7], "optB88-vdW": [1.29, 1.82, -6.9, -3.5, -1.1], "RPBE": [1.3, 1.87, -7.4, -3.9, -1.4], "bonds_at_the_saddle": "C–N 2.00 Å", "log10_prefactor": 12.6}, {"step": "CH3NCH* + H* → CH3NCH2*", "times": "3", "rev-vdW-DF2": [0.7, 0.97, 2.6, 4.4, 5.7], "r²SCAN+rVV10": [0.89, 1.18, 0.4, 2.6, 4.2], "optB88-vdW": [0.64, 0.94, 2.9, 4.7, 5.9], "RPBE": [0.67, 0.97, 2.6, 4.5, 5.7], "bonds_at_the_saddle": "C–H 1.63 Å", "log10_prefactor": 13.0}, {"step": "CH3NCH2* → CH3NCH2(g)", "times": "3", "rev-vdW-DF2": [2.82, 2.82, -11.9, -6.8, -3.1], "r²SCAN+rVV10": [3.19, 3.19, -15.8, -9.9, -5.9], "optB88-vdW": [2.71, 2.71, -10.7, -5.8, -2.3], "RPBE": [1.78, 1.78, -0.8, 2.4, 4.7], "log10_prefactor": 18.1}, {"step": "W* → W(s)", "reaction_energy_eV": {"rev-vdW-DF2": -1.3, "r²SCAN+rVV10": -1.36, "optB88-vdW": -1.22, "RPBE": -1.2}}]}, {"dose": "(CH3)2NNH2", "sum": "2 (CH3)2NNH2(g) → 2 HN(CH3)2(g) + 2 H* + 2 N*", "steps": [{"step": "(CH3)2NNH2(g) → (CH3)2NNH2*", "times": "2", "rev-vdW-DF2": [-1.88, 0.0, 5.0, 5.0, 4.9], "r²SCAN+rVV10": [-2.13, 0.0, 5.0, 5.0, 4.9], "optB88-vdW": [-1.88, 0.0, 5.0, 5.0, 4.9], "RPBE": [-0.72, 0.0, 5.0, 5.0, 4.9]}, {"step": "(CH3)2NNH2* → N(CH3)2* + NH2*", "times": "2", "rev-vdW-DF2": [-2.38, 0.29, 11.0, 11.4, 11.7], "r²SCAN+rVV10": [-2.5, 0.4, 9.8, 10.5, 10.9], "optB88-vdW": [-2.4, 0.25, 11.4, 11.8, 12.0], "RPBE": [-2.28, 0.3, 10.9, 11.3, 11.7], "bonds_at_the_saddle": "N–N 1.83 Å", "log10_prefactor": 14.0}, {"step": "NH2* → NH* + H*", "times": "2", "rev-vdW-DF2": [-0.98, 0.58, 9.0, 9.8, 10.3], "r²SCAN+rVV10": [-1.17, 0.51, 9.7, 10.3, 10.8], "optB88-vdW": [-0.92, 0.66, 8.1, 9.0, 9.7], "RPBE": [-0.89, 0.66, 8.2, 9.1, 9.7], "bonds_at_the_saddle": "N–H 1.23 Å", "log10_prefactor": 14.8}, {"step": "NH* → H* + N*", "times": "2", "rev-vdW-DF2": [-0.22, 1.24, 1.7, 3.7, 5.2], "r²SCAN+rVV10": [-0.34, 1.28, 1.3, 3.4, 4.9], "optB88-vdW": [-0.2, 1.29, 1.2, 3.3, 4.8], "RPBE": [-0.24, 1.24, 1.7, 3.7, 5.2], "bonds_at_the_saddle": "N–H 1.36 Å", "log10_prefactor": 14.7}, {"step": "N(CH3)2* + H* → HN(CH3)2*", "times": "2", "values": "as above"}, {"step": "HN(CH3)2* → HN(CH3)2(g)", "times": "2", "values": "as above"}]}]}, "competing_reactions": {"fastest_steps_of_each_reactant_and_ligand": {"W((CH3)3CN)2(N(CH3)2)2*": [{"step": "W((CH3)3CN)2(N(CH3)2)2* → W((CH3)3CN)2(N(CH3)2)* + N(CH3)2*", "values": "as above"}, {"step": "W((CH3)3CN)2(N(CH3)2)2* → W(CH3C(CH2)(CH3)N)((CH3)3CN)(N(CH3)2)2* + H*", "rev-vdW-DF2": [-0.68, 0.55, 8.5, 9.3, 9.8], "r²SCAN+rVV10": [-0.81, 0.58, 8.1, 9.0, 9.6], "optB88-vdW": [-0.56, 0.64, 7.5, 8.5, 9.2], "RPBE": [-0.55, 0.68, 7.1, 8.2, 8.9], "bonds_at_the_saddle": "C–H 1.51 Å", "log10_prefactor": 14.1}, {"step": "W((CH3)3CN)2(N(CH3)2)2* → W((CH3)3CN)2(CH3NCH2)(N(CH3)2)* + H*", "rev-vdW-DF2": [-1.07, 0.54, 8.3, 9.1, 9.7], "r²SCAN+rVV10": [-1.29, 0.51, 8.5, 9.3, 9.8], "optB88-vdW": [-0.92, 0.7, 6.6, 7.7, 8.5], "RPBE": [-1.03, 0.88, 4.7, 6.1, 7.1], "bonds_at_the_saddle": "C–H 1.54 Å", "log10_prefactor": 13.8}, {"step": "W((CH3)3CN)2(N(CH3)2)2* → W((CH3)3CN)2(N(CH3)2)2(g)", "rev-vdW-DF2": [4.58, 4.58, -25.4, -16.9, -10.9], "r²SCAN+rVV10": [5.2, 5.2, -32.0, -22.3, -15.5], "optB88-vdW": [4.61, 4.61, -25.8, -17.2, -11.1], "RPBE": [0.61, 0.61, 13.0, 13.1, 13.1], "log10_prefactor": 23.4}], "(CH3)2NNH2*": [{"step": "(CH3)2NNH2* → N(CH3)2* + NH2*", "values": "as above"}, {"step": "(CH3)2NNH2* → CH3N(CH2)NH2* + H*", "rev-vdW-DF2": [-0.87, 0.47, 8.9, 9.5, 9.9], "r²SCAN+rVV10": [-1.06, 0.46, 9.0, 9.6, 10.0], "optB88-vdW": [-0.75, 0.57, 7.8, 8.6, 9.2], "RPBE": [-0.69, 0.59, 7.5, 8.4, 9.0], "bonds_at_the_saddle": "C–H 1.41 Å", "log10_prefactor": 13.6}, {"step": "(CH3)2NNH2* → (CH3)2NNH2(g)", "rev-vdW-DF2": [1.88, 1.88, -1.2, 2.1, 4.4], "r²SCAN+rVV10": [2.13, 2.13, -3.8, -0.1, 2.5], "optB88-vdW": [1.88, 1.88, -1.2, 2.1, 4.4], "RPBE": [0.72, 0.72, 11.2, 12.3, 13.1], "log10_prefactor": 18.7}], "(CH3)3CN*": [{"step": "(CH3)3CN* → CH3C(CH2)(CH3)N* + H*", "values": "as above"}], "N(CH3)2*": [{"step": "N(CH3)2* → CH3NCH2* + H*", "rev-vdW-DF2": [-0.93, 0.49, 8.7, 9.4, 9.9], "r²SCAN+rVV10": [-1.16, 0.49, 8.6, 9.3, 9.8], "optB88-vdW": [-0.8, 0.57, 7.8, 8.7, 9.3], "RPBE": [-0.86, 0.54, 8.1, 8.9, 9.5], "bonds_at_the_saddle": "C–H 1.47 Å", "log10_prefactor": 13.7}]}, "the_precursor_alone": {"about": "One dose and purge of the precursor on the clean face at 400 °C, in rev-vdW-DF2's simulation.", "gases_given_off_less_taken_up_per_nm2": {"H2(g)": 11, "W((CH3)3CN)2(N(CH3)2)2(g)": -0.76, "N2(g)": 0.04, "CH3C(CH2)CH3(g)": 0.0084}, "left_on_each_nm2": {"C2*": 4.5, "N*": 2.9, "C*": 0.061}, "one_of_its_routes": "W((CH3)3CN)2(N(CH3)2)2(g) → W(s) + 15 H2(g) + 6 C2* + 4 N*", "steps": [{"step": "W((CH3)3CN)2(N(CH3)2)2(g) → W((CH3)3CN)2(N(CH3)2)2*", "values": "as above"}, {"step": "W((CH3)3CN)2(N(CH3)2)2* → W((CH3)3CN)2(N(CH3)2)* + N(CH3)2*", "values": "as above"}, {"step": "W((CH3)3CN)2(N(CH3)2)* → W((CH3)3CN)2* + N(CH3)2*", "rev-vdW-DF2": [-0.44, 0.96, 2.8, 4.5, 5.7], "r²SCAN+rVV10": [-0.4, 2.3, 4.1, 5.3], "optB88-vdW": [-0.46, 1.0, 2.4, 4.1, 5.4], "RPBE": [-0.55, 1.39, -1.8, 0.7, 2.5], "bonds_at_the_saddle": "W–N 2.59 Å", "log10_prefactor": 12.9}, {"step": "W((CH3)3CN)2* → W(CH3C(CH2)(CH3)N)((CH3)3CN)* + H*", "rev-vdW-DF2": [-0.76, 0.68, 6.2, 7.1, 7.8], "r²SCAN+rVV10": [-1.08, 0.5, 8.2, 8.8, 9.2], "optB88-vdW": [-0.46, 0.98, 3.1, 4.5, 5.6], "RPBE": [0.06, 1.5, -2.4, 0.0, 1.7], "bonds_at_the_saddle": "C–H 1.41 Å", "log10_prefactor": 13.2}, {"step": "W(CH3C(CH2)(CH3)N)((CH3)3CN)* → W((CH3)3CN)* + CH3C(CH2)(CH3)N*", "rev-vdW-DF2": [-0.15, 0.86, 5.2, 6.9, 8.0], "r²SCAN+rVV10": [-0.23, 3.6, 5.5, 6.9], "optB88-vdW": [-0.17, 0.74, 6.5, 7.9, 8.9], "RPBE": [-0.37, 0.4, 10.2, 10.9, 11.5], "bonds_at_the_saddle": "W–C 3.19 Å", "log10_prefactor": 14.5}, {"step": "W((CH3)3CN)* → W(CH3C(CH2)(CH3)N)* + H*", "rev-vdW-DF2": [-0.2, 0.68, 6.5, 7.6, 8.3], "r²SCAN+rVV10": [-0.3, 0.7, 6.3, 7.4, 8.2], "optB88-vdW": [-0.15, 0.75, 5.8, 7.0, 7.8], "RPBE": [-0.17, 0.72, 6.1, 7.2, 8.0], "bonds_at_the_saddle": "C–H 1.49 Å", "log10_prefactor": 13.5}, {"step": "W(CH3C(CH2)(CH3)N)* → W* + CH3C(CH2)(CH3)N*", "rev-vdW-DF2": [-0.29, 0.15, 11.0, 11.3, 11.5], "r²SCAN+rVV10": [-0.36, 0.14, 11.1, 11.4, 11.6], "optB88-vdW": [-0.22, 0.16, 10.8, 11.1, 11.4], "RPBE": [-0.25, 0.21, 10.4, 10.8, 11.0], "bonds_at_the_saddle": "W–C 2.58 Å", "log10_prefactor": 12.6}, {"step": "CH3C(CH2)(CH3)N* → CH3C(CH3)N* + CH2*", "times": "2", "values": "as above"}, {"step": "CH3C(CH3)N* → CH3C(CH2)N* + H*", "times": "2", "values": "as above"}, {"step": "CH3C(CH2)N* → CH3C(CH)N* + H*", "times": "2", "values": "as above"}, {"step": "CH3C(CH)N* → CH3CN* + CH*", "times": "2", "values": "as above"}, {"step": "N(CH3)2* → CH3NCH2* + H*", "times": "2", "values": "as above"}, {"step": "CH3NCH2* → CH3NCH* + H*", "times": "2", "rev-vdW-DF2": [-0.7, 0.27, 11.2, 11.6, 11.9], "r²SCAN+rVV10": [-0.89, 0.28, 11.1, 11.5, 11.8], "optB88-vdW": [-0.64, 0.3, 11.0, 11.4, 11.7], "RPBE": [-0.67, 0.29, 11.0, 11.4, 11.7], "bonds_at_the_saddle": "C–H 1.63 Å", "log10_prefactor": 14.0}, {"step": "CH3NCH* → CH3N* + CH*", "times": "2", "rev-vdW-DF2": [-1.26, 0.59, 7.2, 8.2, 8.9], "r²SCAN+rVV10": [-1.36, 0.69, 6.2, 7.4, 8.2], "optB88-vdW": [-1.29, 0.53, 7.8, 8.7, 9.4], "RPBE": [-1.3, 0.57, 7.4, 8.4, 9.1], "bonds_at_the_saddle": "C–N 2.00 Å", "log10_prefactor": 13.4}, {"step": "CH3CN* → CH2CN* + H*", "times": "2", "values": "as above"}, {"step": "CH2CN* → CHCN* + H*", "times": "2", "values": "as above"}, {"step": "CHCN* → CN* + CH*", "times": "2", "values": "as above"}, {"step": "CH3N* → CH2N* + H*", "times": "2", "rev-vdW-DF2": [-0.19, 0.52, 8.1, 8.8, 9.3], "r²SCAN+rVV10": [-0.3, 0.49, 8.4, 9.1, 9.6], "optB88-vdW": [-0.13, 0.6, 7.2, 8.1, 8.7], "RPBE": [-0.11, 0.62, 7.0, 7.9, 8.6], "bonds_at_the_saddle": "C–H 1.56 Å", "log10_prefactor": 13.4}, {"step": "CH2N* → HCN* + H*", "times": "2", "rev-vdW-DF2": [-0.84, 0.38, 10.5, 10.9, 11.3], "r²SCAN+rVV10": [-1.12, 0.27, 11.6, 11.9, 12.1], "optB88-vdW": [-0.72, 0.49, 9.3, 10.0, 10.5], "RPBE": [-0.79, 0.45, 9.7, 10.3, 10.7], "bonds_at_the_saddle": "C–H 1.45 Å", "log10_prefactor": 14.3}, {"step": "HCN* → CH* + N*", "times": "2", "rev-vdW-DF2": [-0.8, 0.97, 3.3, 5.0, 6.3], "r²SCAN+rVV10": [-0.92, 1.04, 2.6, 4.5, 5.8], "optB88-vdW": [-0.84, 0.92, 3.9, 5.5, 6.7], "RPBE": [-0.83, 0.98, 3.2, 5.0, 6.2], "bonds_at_the_saddle": "C–N 2.00 Å", "log10_prefactor": 13.6}, {"step": "CN* → C* + N*", "times": "2", "rev-vdW-DF2": [-0.63, 1.5, -2.3, 0.4, 2.3], "r²SCAN+rVV10": [-0.75, 1.57, -3.1, -0.3, 1.8], "optB88-vdW": [-0.63, 1.48, -2.1, 0.6, 2.5], "RPBE": [-0.54, 1.49, -2.2, 0.5, 2.4], "bonds_at_the_saddle": "C–N 1.85 Å", "log10_prefactor": 13.6}, {"step": "CH2* → CH* + H*", "times": "2", "values": "as above"}, {"step": "CH* → C* + H*", "times": "10", "values": "as above"}, {"step": "2 C* → C2*", "times": "6", "rev-vdW-DF2": [-0.17, 1.71, -4.8, -1.7, 0.5], "r²SCAN+rVV10": [-0.07, 1.87, -6.5, -3.1, -0.7], "optB88-vdW": [-0.24, 1.65, -4.1, -1.1, 1.0], "RPBE": [-0.37, 1.5, -2.5, 0.2, 2.2], "bonds_at_the_saddle": "C–C 2.04 Å", "log10_prefactor": 13.4}, {"step": "2 H* → H2*", "times": "15", "rev-vdW-DF2": [1.03, 1.07, 2.5, 4.6, 6.0], "r²SCAN+rVV10": [1.21, 1.23, 0.6, 3.0, 4.8], "optB88-vdW": [1.0, 1.05, 2.8, 4.7, 6.1], "RPBE": [1.06, 2.7, 4.7, 6.1], "bonds_at_the_saddle": "H–H 1.05 Å", "log10_prefactor": 14.0}, {"step": "H2* → H2(g)", "times": "15", "rev-vdW-DF2": [0.43, 0.43, 10.3, 11.0, 11.5], "r²SCAN+rVV10": [0.58, 0.58, 8.8, 9.7, 10.4], "optB88-vdW": [0.37, 0.37, 11.0, 11.5, 11.9], "RPBE": [0.25, 0.25, 12.2, 12.6, 12.8], "log10_prefactor": 14.8}, {"step": "W* → W(s)", "values": "as above"}]}, "by_thermodynamics": {"about": "Each reactant's most favourable overall reaction by itself or with the film, whatever its rate, among the calculated solids and this network's gases, by rev-vdW-DF2's free energy at 300 °C.", "W((CH3)3CN)2(N(CH3)2)2": {"reaction": "19 W(s) + W((CH3)3CN)2(N(CH3)2)2(g) → 4 W2N(s) + 12 WC(s) + 15 H2(g)", "electronic energy, and free energy at 200, 300 and 400 °C with each gas at 1 bar, in eV": {"rev-vdW-DF2": [-3.32, -14.01, -15.5, -17.01], "r²SCAN+rVV10": [-1.7, -12.39, -13.88, -15.39], "optB88-vdW": [-2.78, -13.46, -14.96, -16.47], "RPBE": [2.72, -7.97, -9.46, -10.97]}, "agreement": "The functionals agree on the sign at 300 °C, where they differ by up to 6.04 eV, or 45% of its mean size."}, "(CH3)2NNH2": {"reaction": "6 W(s) + (CH3)2NNH2(g) → 2 W2N(s) + 2 WC(s) + 4 H2(g)", "electronic energy, and free energy at 200, 300 and 400 °C with each gas at 1 bar, in eV": {"rev-vdW-DF2": [-2.21, -4.57, -4.87, -5.18], "r²SCAN+rVV10": [-1.81, -4.17, -4.48, -4.78], "optB88-vdW": [-2.28, -4.64, -4.94, -5.25], "RPBE": [-0.41, -2.77, -3.07, -3.38]}, "agreement": "The functionals agree on the sign at 300 °C, where they differ by up to 1.87 eV, or 43% of its mean size."}}, "decomposition_in_the_gas": {"method": "Single points in Gaussian bases in our DFT code, on PBE0-D3(BJ) structures, for the single steps that a search with the learned potential OrbMol-v2 found likeliest. Saddles have transition-state theory's rates, and bonds that break without one a ceiling, from rejoining at every collision. The rates are for 10 Pa of the vapour in 100 Pa of N2, and are forward ones alone, so less is lost where the products rejoin. Surfaces, chains and routes of several steps aren't counted, and can be far faster. Against 5 measured rates of silanes' and aluminium alkyls' eliminations at high pressure, the rates were off by a mean factor of 18.1 in ωB97M-V, 19.8 in PBE0-D3(BJ) and 86.0 in r²SCAN-D4. As free-energy barriers, in ωB97M-V, 8 differences between them of over 0.2 eV (0.68 on average) were 29% off, and 100% had the right sign. So ωB97M-V missed our pass mark (tenfold, with differences under 50% off and 85% right in sign). No transition metal's rate was checked, nor the slowing at low pressure. These rates aren't in the simulation.", "W((CH3)3CN)2(N(CH3)2)2": {"fastest_at_400_°C": "W((CH3)3CN)2(N(CH3)2)2 → W((CH3)3CN)2(CH3NCH2) + HN(CH3)2", "log10 of the calculated channels' forward rate per second at 200, 300 and 400 °C": {"ωB97M-V": [-10.3, -5.3, -1.9], "PBE0-D3(BJ)": [-10.3, -5.1, -1.4], "r²SCAN-D4": [-8.5, -3.5, -0.1], "ωB97M(2)": [-10.2, -5.3, -1.8]}}, "(CH3)2NNH2": {"fastest_at_400_°C": "(CH3)2NNH2 → N(CH3)2 + NH2", "log10 of a ceiling on the calculated channels' forward rate per second at 200, 300 and 400 °C": {"ωB97M-V": [-9.6, -4.9, -1.7], "PBE0-D3(BJ)": [-8.5, -4.0, -1.1], "r²SCAN-D4": [-6.3, -2.5, 0.1], "ωB97M(2)": [-10.2, -5.3, -2.0], "CCSD(T)": [-9.4, -4.7, -1.6]}}}}, "simulated_growth": {"about": "Simulated every 25 °C. Growth is the metal's atoms a nm² in the last cycle, and counts from 0.15. It's unlimited, as in chemical vapour deposition, if it's over 30 or if a dose of the precursor by itself still deposits over a quarter as much after 200 to 1,900 s of it, on the shared steps, which lack any traps or routes that this cycle's add. That deposit may then still be changing, by tenfold or more. What one reactant deposits otherwise is named at about that share, and etching is a net loss of the metal. Such rates assume an endless supply of gas. Self-limited growth needn't be saturated, since the cycle may clear the residues that stop a reactant by itself. A window is where growth is self-limited, the metal's share of the deposit is within 9 at.% of the film's, the precursor doesn't go on depositing with its residues, and no foreign solid is named. One is named only if it's favoured at the end of every dose (in unlimited growth, of the precursor's), among the elements and the incomplete set of compounds, nearly all binary, that were calculated. The face also has to hold over one atom a nm² of each of its foreign elements, even if only in whole ligands, so a solid may be favoured within a window too. Of several, the one that gains most for each of its atoms is named, though another may be more stable. All four functionals put every checked deposition from a halide, a carbonyl or RuO4 too far uphill, by about half of its enthalpy's mean size, so a lack of growth, or etching, may be false even where they agree.", "doubt": "The precursor's carbon has no sink in the model's main runs, so any that stays shuts the face, and limits the growth by assumption. A lack of deposition by the precursor alone, or a window's upper end, is therefore no sign that it's stable. In the other limit, if its carbon can also become graphite with no barrier, which may be too easy, the precursor alone first goes on depositing at 450 °C in rev-vdW-DF2. Only bare C atoms and chains become graphite, so any other fragments can jam the face, and delay that by over 100 K.", "rev-vdW-DF2": {"outcomes": {"50 to 650 °C": "no growth of W, with solid C favoured"}, "°C": [100, 150, 200, 250, 300, 350, 400], "W in a cycle": [0, 0, 0, 0, 0, 0, 0], "W from the precursor alone, with no sink for its carbon": [0, 0, 0, 0, 0, 0, 0], "W from the precursor alone, if its residues can form solids, and its carbon graphite, with no barrier": [0, 0, 0, 0, 0, 0, 0.022], "C left in broken ligands by its first dose": [12, 12, 11, 10, 10, 9.5, 9.0], "at_400_°C_where_the_cycles_give_no_growth": {"left_on_each_nm2": {"C2*": 7.0, "N*": 6.7}}}, "r²SCAN+rVV10": {"outcomes": {"50 to 650 °C": "no growth of W, with solid C favoured"}, "°C": [100, 150, 200, 250, 300, 350, 400], "W in a cycle": [0, 0, 0, 0, 0, 0, 0], "W from the precursor alone, with no sink for its carbon": [0, 0, 0, 0, 0, 0, 0], "W from the precursor alone, if its residues can form solids, and its carbon graphite, with no barrier": [0, 0, 0, 0, 0, 0, 0], "C left in broken ligands by its first dose": [11, 12, 11, 10, 10, 9.8, 9.5], "at_400_°C_where_the_cycles_give_no_growth": {"left_on_each_nm2": {"C2*": 7.0, "N*": 6.1}}}, "optB88-vdW": {"outcomes": {"50 to 650 °C": "no growth of W, with solid C favoured"}, "°C": [100, 150, 200, 250, 300, 350, 400], "W in a cycle": [0, 0, 0, 0, 0, 0, 0], "W from the precursor alone, with no sink for its carbon": [0, 0, 0, 0, 0, 0, 0], "W from the precursor alone, if its residues can form solids, and its carbon graphite, with no barrier": [0, 0, 0, 0, 0, 0, 0.022], "C left in broken ligands by its first dose": [9.0, 12, 11, 10, 9.8, 9.5, 8.8], "at_400_°C_where_the_cycles_give_no_growth": {"left_on_each_nm2": {"N*": 7.1, "C2*": 7.0}}}, "RPBE": {"outcomes": {"50 to 650 °C": "no growth of W, with solid WC favoured"}, "°C": [100, 150, 200, 250, 300, 350, 400], "W in a cycle": [0, 0, 0, 0, 0, 0, 0], "W from the precursor alone, with no sink for its carbon": [0, 0, 0, 0, 0, 0, 0], "W from the precursor alone, if its residues can form solids, and its carbon graphite, with no barrier": [0, 0, 0, 0, 0, 0, 0], "C left in broken ligands by its first dose": [1.1, 0.96, 1.1, 2.8, 2.0, 1.3, 0.81], "at_400_°C_where_the_cycles_give_no_growth": {"left_on_each_nm2": {"N*": 7.0, "C2*": 4.1, "C*": 0.064}}}, "rev-vdW-DF2, if every adsorbate crowds every other": {"50 to 125 °C": "no growth of W, with solid WC favoured", "150 to 250 °C": "no growth of W, with solid C favoured", "275 to 650 °C": "no growth of W, with solid WC favoured"}}, "one_simulated_cycle": {"about": "Cycle 100 of rev-vdW-DF2's simulation at 400 °C, on each nm². Only the largest amounts are given.", "doses": [{"dose": "W((CH3)3CN)2(N(CH3)2)2", "gases_given_off_less_taken_up": {}, "left_after_its_purge": {"C2*": 7.0, "N*": 6.7}}, {"dose": "(CH3)2NNH2", "gases_given_off_less_taken_up": {}, "left_after_its_purge": {"C2*": 7.0, "N*": 6.7}}]}, "simulated_window_up_to_400_°C": {"rev-vdW-DF2": "none", "r²SCAN+rVV10": "none", "optB88-vdW": "none", "RPBE": "none", "agreement": "No functional has one.", "rev-vdW-DF2, if every adsorbate crowds every other": "none"}}